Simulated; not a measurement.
{"formula": "CsLi2LaI6", "space_group": "R-3", "property": "Bader charges", "method": {"name": "r²SCAN+rVV10, with Bader's analysis of the density", "program": "our DFT code", "known_error": "In our tests on over 100 crystals, our DFT code's and VASP's mean charges of an element differed by 0.01 e in the median, and by about 0.3 e at most, in perchlorates, where our DFT code's match a calculation with all the electrons."}, "notes": ["A Bader charge is not an oxidation state: in a salt it's usually smaller, and in an alloy it also counts how the atoms share the space.", "Our own script averages the atoms' charges, and gives any maximum of the density on a bond between two like atoms of a non-metal or metalloid to those atoms.", "The values leave out spin–orbit coupling.", "The remaining notes are on the crystal's structure and ground state.", "The gap of a halide in r²SCAN+rVV10 is typically 25 to 35% too narrow, by our tests.", "With spin–orbit coupling a gap in r²SCAN+rVV10 is usually too narrow, so it needn't be nearer the real one than the gap without."], "structure": {"cell": {"a": 7.612, "c": 27.587}, "sites": [["Cs", "3a", 0, 0, 0], ["Li", "6c", 0, 0, 0.1673], ["La", "3b", 0, 0, 0.5], ["I", "18f", 0.0052, 0.3492, 0.4369]], "relaxed_in": "r²SCAN+rVV10", "starting_structure": "a calculated one from the Alexandria database"}, "values": {"mean_charges_e": {"Cs": 0.85, "Li": 0.91, "La": 1.9, "I": -0.76}, "mean_basin_volumes_Å3": {"Cs": 40.0, "Li": 4.3, "La": 22.8, "I": 53.4}}, "ground_state": {"method": "r²SCAN+rVV10", "program": "our DFT code", "energy_above_hull_meV_per_atom": 50, "magnetic_order": "none"}, "notes_on_the_results": {"notes": ["The basins leave out 15% of the cell, where the density is under 0.001 electrons per bohr³."]}, "run_times": {"this_property": ["Our DFT code, r²SCAN+rVV10 single point with Bader charges (10 atoms, 100 k-points): 49 s on 4 vCPUs (Intel Xeon)."]}}